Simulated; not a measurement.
{"formula": "CuSn(BO3)2", "space_group": "P-1", "property": "magnetic ordering temperature, exchange couplings and magnons", "method": {"name": "r²SCAN+U (U = 3 eV on Cu) fit to collinear orders' energies, with a classical Monte Carlo", "program": "The DFT code and UppASD 6.0.2", "known_error": "Our tests had too few crystals with such spins to give its error."}, "notes": ["The couplings are from the energies of collinear orders, with the relaxed crystal held. 17 runs were made, in cells of up to 40 atoms. The k-meshes have 24 to 60 points.", "The magnons are from linear spin-wave theory without anisotropy.", "Without a U, this fit gave KCuF₃ five times its measured temperature, so with spins on Cu its temperatures may be far too high.", "The Curie–Weiss temperature is much rougher than an ordering temperature, and can have the wrong sign where couplings compete.", "A coupling's neighbours are the number of such pairs that an atom of its first site has, on average.", "With the same couplings, quantum spins S would have mean-field and Curie–Weiss temperatures (S + 1)/S times as large as these classical ones.", "With a U the couplings and magnons may still be too strong. Classical spins order too low, which can hide that in the temperature.", "The values leave out spin–orbit coupling.", "The remaining notes are on the crystal's structure and ground state.", "In our tests on ten oxides and oxychlorides of divalent Cu, the gap in r²SCAN with a U missed measured ones by 0.4 eV on average, and was from 1.0 too narrow to 0.4 too wide.", "r²SCAN+U can choose the wrong magnetic order, or give one to a crystal that really has none.", "With a U, an order of the d orbitals can distort a crystal far more than it really does."], "values": {"neel_temperature_K": 4.2, "mean_field_temperature_K": 6.0, "curie_weiss_temperature_K": -0.17, "model_keeps_the_order": true, "magnon_bandwidth_meV": 4.6, "fastest_magnon_speed_km_per_s": 1.3, "slowest_magnon_speed_km_per_s": 0.61, "mean_spins_with_what_they_induce_μB": {"Cu": 1.0}, "chief_couplings": [{"pair": "Cu–Cu", "distance_Å": 4.66, "neighbours": 2, "spins": "parallel", "J_meV": 0.38}, {"pair": "Cu–Cu", "distance_Å": 4.7, "neighbours": 2, "spins": "opposed", "J_meV": -0.01}, {"pair": "Cu–Cu", "distance_Å": 4.84, "neighbours": 2, "spins": "opposed", "J_meV": -0.16}, {"pair": "Cu–Cu", "distance_Å": 5.52, "neighbours": 2, "spins": "opposed", "J_meV": -0.2}, {"pair": "Cu–Cu", "distance_Å": 5.68, "neighbours": 2, "spins": "opposed", "J_meV": -0.03}]}, "structure": {"cell": {"a": 4.665, "b": 4.695, "c": 5.515, "alpha": 89.08, "beta": 67.24, "gamma": 62.21}, "sites": [["Cu", "1a", 0, 0, 0], ["Sn", "1g", 0, 0.5, 0.5], ["B", "2i", 0.4792, 0.7734, 0.2541], ["O", "2i", 0.1997, 0.0602, 0.2467], ["O", "2i", 0.2213, 0.2301, 0.7488], ["O", "2i", 0.462, 0.4919, 0.2674]], "relaxed_in": "r²SCAN+U (U = 3 eV on Cu)", "starting_structure": "a calculated one from the Open Quantum Materials Database"}, "ground_state": {"method": "r²SCAN+U", "program": "dft", "energy_above_hull_meV_per_atom": 42, "magnetic_order": "antiferromagnetic"}, "notes_on_the_results": {"notes": ["They are fitted to E = −Σ J e·e over pairs of unit vectors, so a positive J favours parallel spins. There are 7 couplings, out to 7.2 Å, which take in those of longer bonds. Of the couplings, 2 are too small to tell from none, and taken as none. The fit misses the energies by 0.02 meV per spin, where those energies span 1.5 meV per spin.", "All of one atom's couplings add up to: Cu +1.55 meV. In such a sum each counts as positive where it favours this order. In the model, parallel spins lie 0.80 meV per spin above this order, with the structure held.", "In the model this order is stable against every small turn, so no spiral, canting or other order lies lower.", "The remaining notes are on the crystal's structure and ground state.", "The crystal's relaxation began in space group R-3 with 10 atoms in the primitive cell, and didn't keep that symmetry."]}, "run_times": {"this_property": ["r²SCAN+U single point, 17 runs (spin-polarised): from 7 s (40 atoms, 30 k-points) to 28 s (40 atoms, 36 k-points) on 16 vCPUs, summing to 4.5 min.", "UppASD, classical Heisenberg Monte Carlo temperature scan with the model's ground state and spin waves (2 spins and 10 couplings per cell, supercells of some thousands of spins): 20 s on 16 vCPUs (AMD EPYC).", "Together these used 77 vCPU-minutes."]}}